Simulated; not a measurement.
{"formula": "In4Te3", "space_group": "Pnnm", "property": "an insulator's quasiparticle gap, as photoemission measures it", "method": {"name": "G₀W₀, starting from the crystal as relaxed in r²SCAN+rVV10", "program": "dft", "settings": {"start": "HSE06"}, "as_run": ["G₀W₀ from HSE06, by the DFT code, on the structure that r²SCAN+rVV10 relaxed in the DFT code, with the screening's full dependence on frequency and without spin–orbit coupling or phonons."], "by_quantity": ["band gap, least direct gap: G₀W₀ from HSE06"], "in_general": "One step of many-body perturbation theory corrects a starting functional's band edges for screened exchange and correlation. Excitons, phonons and spin–orbit coupling, which usually lower absorption edges, are left out. Started from r²SCAN it averaged 0.1 eV above 24 simple solids' measured gaps, and started from HSE06 0.3, scattering by 0.2. From r²SCAN, shallow filled d levels left gaps too narrow, by 1.4 eV in CuCl and 0.5 in ZnO, probably partly because our basis is incomplete. The DFT code calculates the quasiparticle levels. Our own scripts extrapolate them in plane waves and k-points, interpolate the corrections onto the crystal's denser bands, and for heavy atoms may estimate spin–orbit coupling from its effect in r²SCAN."}, "notes": ["G₀W₀ from HSE06, by the DFT code, on the structure that r²SCAN+rVV10 relaxed in the DFT code, with the screening's full dependence on frequency and without spin–orbit coupling or phonons."], "structure": {"cell": {"a": 12.838, "b": 15.713, "c": 4.454}, "sites": [["In", "4g", 0.0257, 0.1852, 0], ["In", "4g", 0.1063, 0.4292, 0], ["In", "4g", 0.1456, 0.0375, 0], ["In", "4g", 0.1554, 0.7145, 0], ["Te", "4g", 0.3525, 0.4241, 0], ["Te", "4g", 0.3598, 0.0961, 0], ["Te", "4g", 0.3628, 0.7758, 0]], "relaxed_in": "r²SCAN+rVV10", "starting_structure": "a measured one from the Crystallography Open Database"}, "values": {"band_gap_by_G₀W₀_from_HSE06_in_eV": 0.66, "least_direct_gap_by_G₀W₀_from_HSE06_in_eV": 0.66, "excess_of_the_least_direct_gap_over_the_band_gap_by_G₀W₀_from_HSE06_in_eV": 0}, "notes_on_the_results": {"notes": ["Band gap by G₀W₀: 0.66 eV, direct, at Γ.", "In HSE06, G₀W₀'s two edge states lie 0.48 eV apart. With bare exact exchange in place of HSE06's exchange and correlation they would lie 3.9 eV apart, so screening takes back 3.3 eV. The quasiparticles' weights Z are 0.76 at the top and 0.77 at the bottom.", "Convergence: 8 k-points, with the screening and the empty bands cut off at 100 eV, give an unconverged 0.59 eV. Extrapolating the mesh, from 4 and 8 points, changes that by +0.05 eV. Extrapolating the basis, by runs with harder PAW files and cutoffs of up to 260 eV on a coarser mesh, and by a remainder that is fitted to higher cutoffs in small cells, changes it by +0.01 eV. The numerical error is about ±0.07 eV, mostly from the basis.", "Spin–orbit coupling narrows r²SCAN's gap by 0.03 eV."], "on_the_method": {"caveats": ["The numerical error is about ±0.07 eV, mostly from the basis."], "uncertainty_of_the_calculation": {"band gap": "0.07 eV"}}}, "run_times": {"this_calculation": ["G₀W₀@HSE06 quasiparticle energies with their ground state, 3 runs (28 atoms): from 90 s (2 k-points, 2,240 bands, 100 eV screening cutoff) to 2.7 min (2 k-points, 2,459 bands, 105 eV screening cutoff) on 16 vCPUs, summing to 6.7 min.", "G₀W₀@HSE06 quasiparticle energies with their ground state, 3 runs (28 atoms): from 3.0 min (8 k-points, 2,240 bands, 100 eV screening cutoff) to 18 min (2 k-points, 8,818 bands, 260 eV screening cutoff) on 60 vCPUs (AMD EPYC), summing to 26 min.", "r²SCAN+rVV10 single point with band energies (28 atoms, 24 k-points, bands at 2 k-points): 9 s on 16 vCPUs (AMD EPYC).", "r²SCAN single point, 2 runs (28 atoms): 38 s (12 k-points) and 64 s (60 k-points) on 4 vCPUs (Intel Xeon 6975P-C).", "r²SCAN single point with band energies (28 atoms, 24 k-points, bands at 66 k-points): 4 s on one H100 GPU.", "r²SCAN single point with band energies, 2 runs (28 atoms, 24 k-points): 25 s (bands at 1 k-point) and 34 s (bands at 4 k-points) on 4 vCPUs.", "r²SCAN single point with band energies (28 atoms, 20 k-points, bands at 9 k-points): 20 s on 16 vCPUs (Intel Xeon).", "r²SCAN+SOC single point with band energies, 2 runs (28 atoms, 20 k-points): 43 s (bands at 9 k-points) and 59 s (with a search for the band edges over many further k-points) on 16 vCPUs.", "Together these used 28 vCPU-hours and 4 s of an H100."]}}